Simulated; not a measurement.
{"formula": "YbPuRu2", "space_group": "R-3m", "property": "electric field gradients and quadrupole couplings", "method": {"name": "r²SCAN", "program": "dft", "known_error": "In our tests on 74 crystals, none a known magnet or with a U, 83 quadrupole couplings lay typically 10% from the measured ones, but small ones can be far off, and in four salts with nearly degenerate d orbitals Fe's Mössbauer splittings were mostly 1.6 to 3 times too large."}, "notes": ["The gradients are for atoms at rest. Vzz is the tensor's principal value of largest size. A coupling is the size of eQVzz/h, for the isotope's tabulated quadrupole moment Q (Stone, IAEA, INDC(NDS)-0833, 2021).", "Spin–orbit coupling is left out, which can move the gradients at and beside Yb and Pu. In our tests it moved some heavy elements' by next to nothing, and Bi's in Bi₂Se₃ by over half.", "The gradients are those of the magnetic state, whose order, uneven filling of the orbitals or slight distortion can give a site a gradient or an asymmetry that the structure's symmetry forbids. Where it makes a site's atoms differ, the largest is given. An NQR line leaves out the hyperfine field of that order, which would split it.", "The remaining notes are on the crystal's structure and ground state.", "r²SCAN binds trivalent Yb too weakly, by about 0.6 eV for each Yb atom beyond its usual error, and divalent YbCl₂ by 0.4, in our tests against measurement. It also puts Yb's filled 4f levels too high, which narrows the gap of a compound of divalent Yb or closes it.", "A partly filled 5f shell has several states in r²SCAN, and a calculation can end in one that is up to 0.1 eV per atom above the lowest, with another gap and another ranking of the magnetic orders. In our tests, r²SCAN's volumes for metals with moments on plutonium ran from 6% too small to 10% too large.", "The ground state's moments on plutonium are the spins alone, without the orbital moments that spin–orbit coupling brings. The real moments on plutonium, and their order, may be quite different, and in many such metals they vanish.", "Spin–orbit coupling, which is left out, splits the 5f bands of plutonium, and DFT can miss strong correlation in them, so the real states at the Fermi level may be quite different.", "r²SCAN can give a metal moments that are too large, or that the real one lacks, and can choose the wrong order."], "values": {"sites": {"Yb": {"Vzz_1e21_V_per_m2": null}, "Pu": {"Vzz_1e21_V_per_m2": null}, "Ru": {"Vzz_1e21_V_per_m2": 14.2, "asymmetry": 0.0, "Vzz_axis": "along c (towards a neighbouring Pu)", "isotope": "101Ru", "quadrupole_coupling_size_MHz": 158, "highest_NQR_line_MHz": 47.4}}}, "structure": {"cell": {"a": 5.014, "c": 10.705}, "sites": [["Yb", "3a", 0, 0, 0], ["Pu", "3b", 0, 0, 0.5], ["Ru", "6c", 0, 0, 0.2755]], "relaxed_in": "r²SCAN", "starting_structure": "a calculated one from the Alexandria database"}, "ground_state": {"method": "r²SCAN", "program": "dft", "energy_above_hull_meV_per_atom": 0, "magnetic_order": "ferrimagnetic"}, "notes_on_the_results": {"notes": ["In 10²¹ V/m², Vzz comes out as −5.26 (asymmetry 0.00) at Yb and +104 (asymmetry 0.00) at Pu. That isn't given as a value, since the f shell may be partly filled, and this calculation can't be relied on for which of its orbitals are filled."]}, "run_times": {"this_property": ["r²SCAN single point with electric field gradients, with its SCF unconverged (4 atoms, 24×24×24 k-mesh, spin-polarised): 4.5 min on 16 vCPUs (AMD EPYC).", "r²SCAN single point with electric field gradients, 3 runs (4 atoms, spin-polarised): from 2.6 min (24×24×24 k-mesh) to 3.6 min (5,408 k-points) on 16 vCPUs (AMD EPYC), summing to 9.6 min.", "r²SCAN single point (4 atoms, 15×15×15 k-mesh, spin-polarised): 2.4 min on 16 vCPUs (AMD EPYC).", "Together these used 4.4 vCPU-hours."]}}